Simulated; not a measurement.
{"formula": "K2Ca3Cl8", "space_group": "C2/m", "property": "Bader charges", "method": {"name": "r²SCAN+rVV10, with Bader's analysis of the density", "program": "our DFT code", "known_error": "In our tests on over 100 crystals, our DFT code's and VASP's mean charges of an element differed by 0.01 e in the median, and by about 0.3 e at most, in perchlorates, where our DFT code's match a calculation with all the electrons."}, "notes": ["A Bader charge is not an oxidation state: in a salt it's usually smaller, and in an alloy it also counts how the atoms share the space.", "Our own script averages the atoms' charges, and gives any maximum of the density on a bond between two like atoms of a non-metal or metalloid to those atoms.", "The remaining notes are on the crystal's structure and ground state.", "The gap of a halide in r²SCAN+rVV10 is typically 25 to 35% too narrow, by our tests."], "values": {"mean_charges_e": {"K": 0.87, "Ca": 1.59, "Cl": -0.82}, "mean_basin_volumes_Å3": {"K": 21.4, "Ca": 13.1, "Cl": 36.1}}, "structure": {"cell": {"a": 14.917, "b": 8.176, "c": 6.962, "beta": 109.35}, "sites": [["K", "4i", 0.2697, 0, 0.8393], ["Ca", "2a", 0, 0, 0], ["Ca", "4h", 0, 0.2599, 0.5], ["Cl", "4i", 0.1029, 0, 0.4098], ["Cl", "4i", 0.3863, 0, 0.5493], ["Cl", "8j", 0.1084, 0.2273, 0.898]], "relaxed_in": "r²SCAN+rVV10", "starting_structure": "a calculated one from the Open Quantum Materials Database"}, "ground_state": {"method": "r²SCAN+rVV10", "program": "our DFT code", "energy_above_hull_meV_per_atom": 31, "magnetic_order": "none"}, "notes_on_the_results": {"notes": ["The basins leave out 7% of the cell, where the density is under 0.001 electrons per bohr³."]}, "run_times": {"this_property": ["Our DFT code, r²SCAN+rVV10 single point with Bader charges (13 atoms, 120 k-points): 12 s on 16 vCPUs (AMD EPYC)."]}}